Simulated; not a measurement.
{"formula": "Co3Mn2Cr3O16", "space_group": "Cm", "property": "refractive index and optical absorption", "method": {"name": "r²SCAN+U by independent particles, moved to HSE06's gap, without excitons, local fields, phonons or spin–orbit coupling", "program": "dft", "known_error": "We have no test on magnets, and in our tests on 54 other crystals with direct gaps over 1.2 eV, it missed the refractive index measured below the gap by 3% on average."}, "notes": ["HSE06 can hold up moments and open a false gap in a compound that is really a metal, as many with one d electron or a mixed valence are.", "The onsets share the error of HSE06's gap. In our tests on 44 magnetic insulators of 3d metals, HSE06 missed the measured gap, mostly an edge of absorption, by 0.7 eV on average, and was usually too wide.", "Coordinates of k are in the reciprocal axes of the conventional cell.", "The remaining notes are on the crystal's structure and ground state.", "In our tests on oxides, the gap in r²SCAN with a U missed measured ones by 0.5 eV on average, and was about as often too wide as too narrow.", "r²SCAN+U can choose the wrong magnetic order, or give one to a crystal that really has none."], "caution": "Some of these results are doubtful; see the notes after them.", "structure": {"cell": {"a": 9.785, "b": 5.669, "c": 8.665, "beta": 89.92}, "sites": [["Co", "2a", 0, 0, 0], ["Co", "4b", 0.0853, 0.2526, 0.5039], ["Mn", "2a", 0.5057, 0, 0.2346], ["Mn", "2a", 0.84, 0, 0.7307], ["Cr", "2a", 0.3328, 0, 0.5122], ["Cr", "4b", 0.251, 0.248, 0.0103], ["O", "2a", 0.007, 0, 0.6119], ["O", "2a", 0.1656, 0, 0.896], ["O", "2a", 0.1654, 0, 0.3962], ["O", "2a", 0.3455, 0, 0.1052], ["O", "2a", 0.508, 0, 0.6145], ["O", "2a", 0.6515, 0, 0.3757], ["O", "2a", 0.6968, 0, 0.8747], ["O", "2a", 0.8432, 0, 0.1172], ["O", "4b", 0.0893, 0.2544, 0.1108], ["O", "4b", 0.2564, 0.2511, 0.6091], ["O", "4b", 0.4119, 0.2822, 0.8714], ["O", "4b", 0.4324, 0.218, 0.3745]], "relaxed_in": "r²SCAN+U (U = 2.3 eV on Co, 1.7 eV on Mn and 1 eV on Cr)", "starting_structure": "a calculated one from the Materials Project"}, "values": {"refractive_index_at_long_wavelengths": 2.75, "electronic_permittivity": 7.55, "refractive_index_at_589_nm": 3.2, "refractive_index_at_589_nm_by_polarisation": {"at 25° from c": 3.02, "along b": 3.23, "at 25° from a": 3.34}, "birefringence_at_long_wavelengths": 0.211, "birefringence_at_589_nm": 0.323, "abbe_number": null, "onset_of_direct_absorption_at_1_per_μm_eV": 2.1, "onset_above_band_gap_eV": 0.07, "onset_of_direct_absorption_at_10_per_μm_eV": 2.45, "direct_absorption_at_589_nm_per_μm": 1.0, "efficiency_of_an_ideal_solar_cell_0.5_μm_thick_by_direct_absorption_percent": 18.5}, "ground_state": {"method": "r²SCAN+U", "program": "dft", "energy_above_hull_meV_per_atom": 175, "magnetic_order": "ferromagnetic"}, "notes_on_the_results": {"notes": ["Those differ slightly, which adds to the error of any difference between the runs, and can by itself fail a check.", "Every transition is moved up by 1.44 eV, which makes the least direct gap 2.08 eV, as in HSE06. The band gap in HSE06 is 2.03 eV, and without phonons nothing is absorbed between the two.", "The transition across r²SCAN+U's least direct gap, at the zone-boundary point k = (1, 0, 0.5), is weak: its Kane energy 2|p|²/m is 0.05 eV, as a mean over polarisations. The first transition at that point whose mean Kane energy is 1 eV or more lies 2.75 eV higher.", "Some polarisation reaches 1 per μm at 2.08 eV, and at 2.34 eV all of them do, a spread of 0.26 eV. The first polarisation lies at 38° from a and the last at 38° from a, 76° apart.", "Up to 9 eV, the mean ε₂, smoothed by 0.1 eV, has peaks of 7.5 at 4.0 eV and 8.1 at 5.9 eV.", "Light of 589 nm lies above the direct gap, so the index there is the real part of a complex one, which we haven't tested and which can change fast with the wavelength. The mean index rises by 0.2830 from 656 to 486 nm, for an Abbe number of 7.8, which doesn't count, since the crystal absorbs at or near those wavelengths.", "Sunlight (AM1.5G) offers 14.0 mA/cm² above the band gap of 2.03 eV, of which a film 500 nm thick on a mirror, with no reflection at its front, absorbs 11.7 by direct transitions. With only the radiative loss of a perfect absorber with that gap, a film's efficiency would be 18.5%. That is as uncertain as the absorption near the edge.", "The shift exceeds the gap that it corrects, so the strength of the absorption near the edge is uncertain. Where that absorption is strong, the index is uncertain too, even at long wavelengths. In a magnet one shift for all transitions is crude, and those within an ion's own shell, which colour many such crystals, are missing."]}, "run_times": {"this_property": ["HSE06 single point with band energies (24 atoms, 36 k-points, bands at 5 k-points, spin-polarised): 14 min on 16 vCPUs (AMD EPYC).", "PBEsol+U single point, 2 runs (24 atoms, 16 k-points, spin-polarised): 18 to 23 s each on 4 vCPUs (AMD EPYC).", "PBEsol+U search for the lowest filling of the orbitals (24 atoms, 16 k-points, spin-polarised, light settings): 5.6 min on 4 vCPUs (AMD EPYC).", "HSE06 single point with band energies (24 atoms, 36 k-points, bands at 5 k-points, spin-polarised): 2.4 min on 16 vCPUs (AMD EPYC).", "r²SCAN+U single point with independent-particle optics (24 atoms, 196 k-points, 216 bands, k·p interpolation between the k-points, spin-polarised): 3.4 min on 16 vCPUs (AMD EPYC).", "r²SCAN+U single point with independent-particle optics (24 atoms, 196 k-points, 1 k-point for the optics, 70 empty bands, spin-polarised): 3.1 min on 16 vCPUs (AMD EPYC).", "Together these used 6.5 vCPU-hours."]}}